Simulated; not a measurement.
{"formula": "NaAgPuI6", "space_group": "P312", "property": "magnetic ground state among collinear orders", "method": {"name": "r²SCAN+U (U = 1 eV on Pu)", "program": "dft", "known_error": "Our tests don't give its error for the magnetic order of a compound of Np or Pu, and it can choose the wrong order, or give one to a crystal that really has none."}, "notes": ["The moments are spins alone, and a site's is that within a sphere whose radius is about 0.4 of its atom's shortest bond.", "The values with spin–orbit coupling rest on a further run, with no atom moved and the spins started along c. All the others leave it out. A small change in an actinide's spin doesn't show that the coupling matters little.", "The moments on plutonium are the spins alone, without the orbital moment, which opposes the spin and is usually as large or larger. The real moments on plutonium, and their order, may be quite different, or they may vanish. With five 5f electrons plutonium's real moment is about 1 μB at most, and with six it is zero, so a larger spin here doesn't mean a larger real moment."], "caution": "Some of these results are doubtful; see the notes after them.", "values": {"magnetic_order": "antiferromagnetic", "kind_of_order_is_decided_in_this_method": true, "net_moment_μB_per_formula_unit": 0.0, "site_moments_μB": {"Pu": [4.41, -4.41], "I": [0.07, -0.07]}, "with_spin_orbit": {"sizes_of_spin_moments_μB": {"Pu": 4.18}}, "without_it_on_the_same_k_points": {"sizes_of_spin_moments_μB": {"Pu": 4.41}}, "list_of_orders": [{"order": "the ground state's order (spins opposed in none of the Pu–Pu pairs at 7.31 Å and 2/3 at 7.54 Å)", "energy_meV_per_magnetic_atom": -2.6}, {"order": "spins opposed in all of the Pu–Pu pairs at 7.31 Å and 2/3 at 7.54 Å", "energy_meV_per_magnetic_atom": -2.2}, {"order": "parallel spins", "energy_meV_per_magnetic_atom": 0}, {"order": "spins opposed in all of the Pu–Pu pairs at 7.31 Å and none at 7.54 Å", "energy_meV_per_magnetic_atom": 0.3}]}, "structure": {"cell": {"a": 7.538, "c": 7.314}, "sites": [["Na", "1a", 0, 0, 0], ["Ag", "1d", "1/3", "2/3", 0.5], ["Pu", "1f", "2/3", "1/3", 0.5], ["I", "6l", 0.3507, 0.0046, 0.2555]], "relaxed_in": "r²SCAN+U (U = 1 eV on Pu)", "starting_structure": "a calculated one from the Alexandria database"}, "ground_state": {"method": "r²SCAN+U", "program": "dft", "energy_above_hull_meV_per_atom": 68}, "notes_on_the_results": {"notes": ["By their coarse meshes of k-points, the list's energies can be several meV off.", "Spins are parallel out to 7.31 Å, and opposed in 2/3 of the Pu–Pu pairs at 7.54 Å and in 2/3 at 10.50 Å. The spins form alternating (100) layers, 6.5 Å apart. With its spins parallel, the net moment is 4.00 μB per formula unit, which counts the spin outside the spheres too.", "This is the lowest state found from four collinear starts. The list's distances and energies, per Pu, are from rougher runs with fewer k-points, on the structure relaxed from parallel spins. With the full k-points, and relaxed only where that promised a gain, this state lies 2.6 meV per Pu below parallel spins. Relaxing this order promised next to no gain, so its structure is the one to which the parallel start relaxed.", "The electrons with a U may settle in several states, and this is the lowest that a search found in this cell.", "The ground state's band edges weren't searched for again with spin–orbit coupling, so its gap with that may be too wide."]}}